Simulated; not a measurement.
{"formula": "KPO3", "space_group": "P2_1/c", "property": "Bader charges", "method": {"name": "r²SCAN, with Bader's analysis of the density", "program": "our DFT code", "known_error": "In our tests on over 100 crystals, our DFT code's and VASP's mean charges of an element differed by 0.01 e in the median, and by about 0.3 e at most, in perchlorates, where our DFT code's match a calculation with all the electrons."}, "notes": ["Sites are numbered by element in the order of the structure's list, and are given only where an element's atoms differ by 0.05 e or more.", "A Bader charge is not an oxidation state: in a salt it's usually smaller, and in an alloy it also counts how the atoms share the space.", "Our own script averages the atoms' charges, and gives any maximum of the density on a bond between two like atoms of a non-metal or metalloid to those atoms.", "The remaining notes are on the crystal's structure and ground state.", "The gap in r²SCAN is typically 20 to 30% too narrow, by our tests."], "values": {"mean_charges_e": {"K": 0.9, "P": 3.84, "O": -1.58}, "charges_of_unlike_sites_e": {"O1": -1.56, "O2": -1.56, "O3": -1.56, "O4": -1.62, "O5": -1.61, "O6": -1.56}, "mean_basin_volumes_Å3": {"K": 20.2, "P": 3.0, "O": 17.9}}, "structure": {"cell": {"a": 11.297, "b": 4.558, "c": 14.083, "beta": 116.81}, "sites": [["K", "4e", 0.0663, 0.2099, 0.3599], ["K", "4e", 0.3942, 0.7384, 0.0657], ["P", "4e", 0.2153, 0.1886, 0.1629], ["P", "4e", 0.3117, 0.6863, 0.3088], ["O", "4e", 0.0818, 0.212, 0.1585], ["O", "4e", 0.1997, 0.7072, 0.3369], ["O", "4e", 0.2367, 0.2395, 0.569], ["O", "4e", 0.2757, 0.6373, 0.6991], ["O", "4e", 0.3228, 0.1368, 0.767], ["O", "4e", 0.4477, 0.7401, 0.8908]], "relaxed_in": "r²SCAN", "starting_structure": "a calculated one from the Materials Project"}, "ground_state": {"method": "r²SCAN", "program": "our DFT code", "energy_above_hull_meV_per_atom": 0, "magnetic_order": "none"}, "notes_on_the_results": {"notes": ["The basins leave out 5% of the cell, where the density is under 0.001 electrons per bohr³."]}, "run_times": {"this_property": ["Our DFT code, r²SCAN single point with Bader charges (40 atoms, 60 k-points): 29 s on 16 vCPUs (AMD EPYC)."]}}